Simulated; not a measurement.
{"material": "amorphous La₀.₇Sc₀.₃O₁.₂₉N₀.₁₄ on GaN", "family": "amorphous insulators on GaN and silicon carbide", "design": {"channel": "GaN", "host": "La", "guest": "Sc", "share": 0.3, "nitrogen": 0.1}, "what": "one cell of amorphous La₀.₇Sc₀.₃O₁.₂₉N₀.₁₄", "formula": "La28Sc12N6O51", "method": "Quenched from the melt with the learned potential PET-MAD, which also gave the vibrations, and relaxed with its cell in r²SCAN (our DFT code). The gap with vibrations is from one snapshot, so its difference from the gap at rest is noisy. A gap is at Γ. It passes over one filled level for every 20 anions, and up to as many empty ones that are spread over fewer than ten atoms. The optical permittivity is from r²SCAN in VASP.", "check_against_measurements": {"summary": "Barriers for holes were compared with 18 photoemission values from three groups, mostly of simple oxides on GaN. A change of insulator within one group's values was 0.63 eV off, against 1.03 eV for predicting no change, but among the metal oxides alone it was hardly better than predicting no change. Barriers for electrons failed the same check (1.6 eV off, no better than no change), and oxynitrides, the interface's own dipole and the other properties are unchecked.", "properties": {"barrier for holes": {"bar": "missed, with an error in a change of 0.63 eV, where 0.5 was allowed and predicting no change gives 1.03", "least_change_taken_as_resolved": "0.65 eV"}}, "failed": {"barrier for electrons": "an error in a change of 1.63 eV, against a bar of 0.50 and 1.60 for predicting no change"}}, "known_limit": "Against 12 measured cases on GaN and SiC, ten of this method's conduction edges were within about 0.8 eV, as often high as low. MgO's was about 3 eV too low, and that of an oxide of Al and Ti 1.5 eV too high. So a change in the barrier for electrons between insulators was no better than predicting none.", "caveats": ["By our own rule, a cell is partly crystallised if its cations' strongest Bragg peak is over half a perfect crystal's. Glassy ones have 0.15 to 0.4 of it, and some lie between.", "The hybrid's gaps of these glasses can miss those of real films by about 2 eV either way. Silica's is 9.9 eV against a measured 8.9 (Afanas'ev and Stesmans, 2000), and MgO's barriers on GaN are 2.3 eV for holes and 0.1 for electrons, against a measured 1.2 and 2.8 (Supardan and colleagues, 2019)."], "quench_ps": 13.8, "partly_crystallised": false, "density_g_cm3": 5.372, "optical_permittivity_zz": 4.341, "gap_ev": {"r2scan": 2.768, "hse06": 3.553, "dielectric_dependent_pbe0": 4.136, "dielectric_dependent_pbe0_with_vibrations": 3.877}, "cations": {"La": {"anions_around": 6.107, "median_bond_angstrom": 2.463}, "Sc": {"anions_around": 5.25, "median_bond_angstrom": 2.096}}, "largest_force_left_ev_angstrom": 0.056, "structure_from_learned_potential": {"lattice_angstrom": [[11.813, 0.0, 0.0], [0.0, 11.813, 0.0], [0.0, 0.0, 11.813]], "sites_fractional": [["O", 0.2509, 0.6587, 0.7145], ["La", 0.0521, 0.6283, 0.6699], ["O", 0.0264, 0.4773, 0.8012], ["Sc", 0.5119, 0.8457, 0.7654], ["La", 0.6652, 0.3095, 0.5181], ["O", 0.1231, 0.8639, 0.2221], ["O", 0.3519, 0.8653, 0.8311], ["Sc", 0.9406, 0.8722, 0.1661], ["O", 0.7845, 0.6248, 0.9683], ["O", 0.5894, 0.1696, 0.8183], ["O", 0.1371, 0.9323, 0.7156], ["O", 0.261, 0.936, 0.437], ["N", 0.7776, 0.8353, 0.1016], ["O", 0.5914, 0.9344, 0.8936], ["La", 0.2772, 0.842, 0.63], ["La", 0.166, 0.3152, 0.8702], ["O", 0.8851, 0.9053, 0.3195], ["O", 0.5667, 0.4793, 0.6684], ["La", 0.6819, 0.8498, 0.2943], ["Sc", 0.63, 0.4963, 0.2765], ["N", 0.8565, 0.9435, 0.7852], ["O", 0.9709, 0.7017, 0.1288], ["La", 0.1739, 0.9558, 0.9248], ["La", 0.3968, 0.5635, 0.6042], ["La", 0.3098, 0.6671, 0.9094], ["O", 0.9223, 0.9366, 0.5534], ["O", 0.4775, 0.259, 0.5444], ["Sc", 0.1627, 0.4354, 0.1472], ["O", 0.5517, 0.53, 0.4273], ["O", 0.0649, 0.4726, 0.5506], ["O", 0.5039, 0.7365, 0.62], ["O", 0.5266, 0.9661, 0.1475], ["La", 0.592, 0.1404, 0.245], ["La", 0.3944, 0.3513, 0.3657], ["O", 0.7858, 0.3906, 0.8311], ["Sc", 0.7907, 0.6602, 0.1356], ["La", 0.4203, 0.3694, 0.053], ["O", 0.1437, 0.7526, 0.9607], ["O", 0.4702, 0.4682, 0.2149], ["La", 0.4689, 0.305, 0.7464], ["Sc", 0.6885, 0.2733, 0.9414], ["O", 0.7959, 0.456, 0.539], ["N", 0.0522, 0.3436, 0.0461], ["O", 0.3529, 0.2408, 0.8988], ["O", 0.485, 0.8241, 0.3718], ["La", 0.342, 0.9399, 0.2339], ["Sc", 0.1324, 0.5435, 0.3974], ["O", 0.8025, 0.3271, 0.0617], ["N", 0.6113, 0.6689, 0.1997], ["O", 0.409, 0.1286, 0.3128], ["La", 0.4161, 0.6536, 0.2811], ["La", 0.942, 0.1528, 0.0297], ["Sc", 0.8073, 0.8537, 0.641], ["O", 0.6474, 0.0206, 0.4021], ["N", 0.2399, 0.2571, 0.4543], ["Sc", 0.1442, 0.7236, 0.1341], ["O", 0.0522, 0.0828, 0.4333], ["La", 0.1312, 0.2028, 0.3009], ["La", 0.8888, 0.8103, 0.9195], ["O", 0.2774, 0.3238, 0.2], ["La", 0.857, 0.079, 0.4196], ["O", 0.6505, 0.9212, 0.6734], ["La", 0.069, 0.8815, 0.4195], ["La", 0.9107, 0.3646, 0.6668], ["O", 0.1111, 0.6942, 0.4908], ["La", 0.998, 0.067, 0.6924], ["La", 0.8696, 0.3556, 0.25], ["Sc", 0.1834, 0.3513, 0.5815], ["La", 0.9172, 0.4656, 0.9646], ["La", 0.4591, 0.0748, 0.9645], ["La", 0.3555, 0.1011, 0.5013], ["O", 0.8311, 0.1983, 0.5852], ["O", 0.3496, 0.7547, 0.1203], ["O", 0.1899, 0.5945, 0.2361], ["O", 0.9294, 0.1654, 0.242], ["La", 0.6531, 0.5504, 0.8355], ["O", 0.5177, 0.6973, 0.8719], ["O", 0.2943, 0.5128, 0.4427], ["La", 0.6892, 0.6135, 0.5472], ["O", 0.2639, 0.4854, 0.0014], ["N", 0.6707, 0.317, 0.3233], ["O", 0.0791, 0.1305, 0.8823], ["O", 0.3001, 0.404, 0.6955], ["La", 0.5691, 0.7971, 0.0449], ["O", 0.435, 0.9572, 0.6224], ["O", 0.5593, 0.2144, 0.0609], ["O", 0.8425, 0.6909, 0.6935], ["O", 0.7112, 0.7948, 0.4884], ["Sc", 0.7048, 0.0322, 0.8083], ["O", 0.5567, 0.4049, 0.9098], ["O", 0.067, 0.4051, 0.3009], ["Sc", 0.5608, 0.8847, 0.5224], ["O", 0.2932, 0.0261, 0.0638], ["O", 0.798, 0.5327, 0.2478], ["O", 0.7867, 0.1379, 0.919], ["O", 0.9918, 0.9511, 0.0236], ["O", 0.0839, 0.261, 0.6824]]}, "structure_after_r2scan": {"lattice_angstrom": [[11.718, -0.538, 0.273], [-0.538, 11.901, 0.027], [0.273, 0.027, 11.842]], "sites_fractional": [["O", 0.2377, 0.6649, 0.7198], ["La", 0.0432, 0.6091, 0.6714], ["O", 0.0221, 0.4655, 0.8087], ["Sc", 0.5208, 0.8531, 0.7752], ["La", 0.6524, 0.2228, 0.5108], ["O", 0.1368, 0.8757, 0.2257], ["O", 0.3629, 0.888, 0.8379], ["Sc", 0.9519, 0.8816, 0.1748], ["O", 0.809, 0.6425, 0.9607], ["O", 0.6019, 0.1919, 0.7913], ["O", 0.121, 0.9177, 0.758], ["O", 0.2589, 0.9183, 0.4529], ["N", 0.7941, 0.8473, 0.1005], ["O", 0.601, 0.9658, 0.8865], ["La", 0.2767, 0.8556, 0.6532], ["La", 0.1635, 0.3264, 0.8644], ["O", 0.8875, 0.8958, 0.3304], ["O", 0.5556, 0.526, 0.6718], ["La", 0.6806, 0.8443, 0.3072], ["Sc", 0.6332, 0.4954, 0.2576], ["N", 0.8454, 0.9321, 0.7917], ["O", 0.972, 0.715, 0.1502], ["La", 0.1837, 0.9724, 0.9468], ["La", 0.3874, 0.5859, 0.5967], ["La", 0.3103, 0.6773, 0.9197], ["O", 0.9289, 0.9121, 0.5639], ["O", 0.4701, 0.2625, 0.5442], ["Sc", 0.1617, 0.4365, 0.1451], ["O", 0.5467, 0.5336, 0.4128], ["O", 0.0546, 0.4586, 0.5522], ["O", 0.4589, 0.7715, 0.6331], ["O", 0.5543, 0.9571, 0.1736], ["La", 0.5994, 0.15, 0.221], ["La", 0.4058, 0.3571, 0.3705], ["O", 0.7814, 0.4142, 0.8476], ["Sc", 0.7984, 0.6705, 0.1294], ["La", 0.4147, 0.3591, 0.0448], ["O", 0.1475, 0.759, 0.9744], ["O", 0.4806, 0.4613, 0.1983], ["La", 0.4741, 0.3331, 0.7331], ["Sc", 0.6857, 0.2806, 0.9256], ["O", 0.7567, 0.3883, 0.5742], ["N", 0.0431, 0.3433, 0.0478], ["O", 0.3502, 0.2467, 0.8769], ["O", 0.4794, 0.8142, 0.3735], ["La", 0.3545, 0.9369, 0.2402], ["Sc", 0.1293, 0.5345, 0.3964], ["O", 0.7893, 0.2887, 0.0641], ["N", 0.6282, 0.67, 0.2031], ["O", 0.4141, 0.13, 0.318], ["La", 0.4199, 0.6466, 0.2725], ["La", 0.9329, 0.1542, 0.0206], ["Sc", 0.7928, 0.8325, 0.6406], ["O", 0.6582, 0.0298, 0.4127], ["N", 0.2347, 0.2705, 0.4488], ["Sc", 0.1489, 0.7308, 0.1449], ["O", 0.0726, 0.0684, 0.4374], ["La", 0.1283, 0.2065, 0.2976], ["La", 0.9204, 0.8192, 0.9151], ["O", 0.2703, 0.3295, 0.1957], ["La", 0.8712, 0.0572, 0.4349], ["O", 0.6502, 0.9256, 0.6643], ["La", 0.0698, 0.8618, 0.424], ["La", 0.8849, 0.3265, 0.6982], ["O", 0.0919, 0.6758, 0.4864], ["La", 0.0035, 0.0533, 0.7066], ["La", 0.8636, 0.3427, 0.2494], ["Sc", 0.1736, 0.3515, 0.5813], ["La", 0.9108, 0.466, 0.9823], ["La", 0.4554, 0.0845, 0.9216], ["La", 0.3225, 0.104, 0.4974], ["O", 0.8156, 0.1418, 0.62], ["O", 0.343, 0.7564, 0.1247], ["O", 0.1799, 0.5924, 0.2326], ["O", 0.9214, 0.1583, 0.2549], ["La", 0.666, 0.5737, 0.8362], ["O", 0.5286, 0.7182, 0.8785], ["O", 0.2959, 0.5274, 0.43], ["La", 0.6989, 0.5682, 0.5316], ["O", 0.2702, 0.4878, 0.9986], ["N", 0.6626, 0.3159, 0.326], ["O", 0.0888, 0.136, 0.889], ["O", 0.2972, 0.4137, 0.6857], ["La", 0.6061, 0.8322, 0.0392], ["O", 0.4371, 0.9935, 0.6049], ["O", 0.5512, 0.2112, 0.041], ["O", 0.8149, 0.667, 0.6861], ["O", 0.6948, 0.7756, 0.4999], ["Sc", 0.7244, 0.0546, 0.7718], ["O", 0.5589, 0.4121, 0.9041], ["O", 0.0579, 0.3972, 0.3016], ["Sc", 0.5477, 0.8949, 0.5256], ["O", 0.324, 0.0307, 0.0701], ["O", 0.7987, 0.5077, 0.1823], ["O", 0.8228, 0.1815, 0.8578], ["O", 0.0059, 0.9676, 0.0346], ["O", 0.0741, 0.2517, 0.6849]]}, "run_times": ["r²SCAN and HSE06 on the channel's crystal in our DFT code (4 atoms): 11 s on 16 vCPUs (Intel Xeon).", "melt, quench and vibrations of the glass with PET-MAD, 6 runs (97 atoms): 1,941 to 2,314 s each on 4 vCPUs (AMD EPYC).", "r²SCAN relaxation of the glass in our DFT code, 6 runs (97 atoms): 365 to 1,195 s each on 16 vCPUs (Intel Xeon).", "levels of the glass in our DFT code, once with HSE06 and twice with dielectric-dependent PBE0, 6 runs (97 atoms): 465 to 896 s each on 16 vCPUs (Intel Xeon).", "melt and quench of the insulator on the channel with PET-MAD, 10 runs (281 atoms): 488 to 1,452 s each on 16 vCPUs (AMD EPYC, Intel Xeon).", "r²SCAN relaxation of the stack in our DFT code, 10 runs (371 atoms): 765 to 2,161 s each on 16 vCPUs (Intel Xeon)."]}